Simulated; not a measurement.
{"formula": "Mo2Cr", "space_group": "Cmcm", "property": "magnetic ground state among collinear orders", "method": {"name": "r²SCAN", "program": "dft", "known_error": "On metals of V to Ni other than oxides and halides in our tests, it told rightly whether a magnet has a net moment or is an antiferromagnet in 82 of 96, made strong magnets' net moments 14% too large on average, and gave moments to 13 of 22 that have no magnetic order. Its competing phases and elements may have used any of our builds. Put on one zero, their energies agreed within 0.13 meV per atom in nine of ten, but about one magnetic run in fifty ended in another state."}, "notes": ["The moments are spins alone, and a site's is that within a sphere whose radius is about 0.4 of its atom's shortest bond.", "A label such as Mo1 counts that element's sites, in the structure's order.", "r²SCAN puts the magnetic metals Cr, Fe and Co too low in energy beside many of their compounds, so one that has been made can seem unstable, most of all where that element is among its competing phases.", "Plain r²SCAN's moments in the antiferromagnetic metals that we tested were about right where the measured ones are large, but 1 to 2 μB too high where those are about 2 μB or less. Plain r²SCAN also gives moments, small or large, to many metals that have no magnetic order."], "caution": "Some of these results are doubtful; see the notes after them.", "values": {"magnetic_order": "antiferromagnetic", "kind_of_order_is_decided_in_this_method": true, "net_moment_μB_per_formula_unit": 0.0, "site_moments_μB": {"Mo1": [0.63, -0.63], "Mo2": [0.39, -0.39], "Cr": [1.24, -1.24]}, "list_of_orders": [{"order": "the ground state's order (spins opposed in all of the Cr–Mo1 pairs at 2.58 Å)", "energy_meV_per_magnetic_atom": -13.3}, {"order": "no moments", "energy_meV_per_magnetic_atom": 0}]}, "structure": {"cell": {"a": 3.079, "b": 12.996, "c": 4.344}, "sites": [["Mo", "4c", 0, 0.081, 0.25], ["Mo", "4c", 0, 0.7492, 0.25], ["Cr", "4c", 0, 0.4191, 0.25]], "relaxed_in": "r²SCAN", "starting_structure": "a calculated one from the Alexandria database"}, "ground_state": {"method": "r²SCAN", "program": "dft", "energy_above_hull_meV_per_atom": 143}, "notes_on_the_results": {"notes": ["By their coarse meshes of k-points, the list's energies can be several meV off.", "Spins are opposed in all of the Cr–Mo1 pairs at 2.61 Å and in all at 2.66 Å. The spins form alternating (100) layers, 1.5 Å apart.", "This is the lowest state found from 16 collinear starts. The list's distances and energies, per magnetic atom, are from rougher runs with fewer k-points, on the structure relaxed from parallel spins. With the two compared states relaxed and with the full k-points, this state lies 19.9 meV per magnetic atom below the state without moments. The atoms that count as magnetic here are half of the Mo and all of the Cr."]}}